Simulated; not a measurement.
{"film": "Ni", "face": "Ni(111)", "precursor": "NiCl2", "co_reactants": ["Si2H6"], "about": "A calculated cycle of thermal atomic layer deposition (ALD), in growth on one face of the film itself, so it says nothing of nucleation on another material. Its values are calculated, and use a measurement only where they say so. The precursor and the process may never have been tried, and volatility wasn't calculated. * marks an adsorbed species, (g) a gas and (s) a solid. Formulas show which atoms are joined, and no multiple bonds.", "caveat": "In rev-vdW-DF2's tests of this slab with Cl, CO and an adatom, a finer k-mesh than the energies' moved an energy of adsorption by up to 0.01 eV (0.8%), a wider cell (where the site was the same) by 0.007 eV (0.4%), and more held layers by 0.01 eV (0.6%), where the percentages are of those energies' mean size. r²SCAN+rVV10 makes the clean slab a stronger magnet than rev-vdW-DF2 does (0.81 μB an atom against 0.65), and can stand apart on it: counted from CH₄ and H₂, it puts a C atom 0.48 eV higher, against at most 0.13 on the pure metals without spin.", "series": ["Thermal ALD on Ni(111) with Si2H6, in which the metal's precursor changes", "Thermal ALD on Ni(111) from NiCl2, in which the co-reactant changes", "Thermal ALD from NiCl2 and Si2H6, in which the film or its face changes"], "conditions": "NiCl2 at 10 Pa for 2 s, then Si2H6 at 100 Pa for 10 s, each followed by 5 s in vacuum. Single NiCl2 units are in equilibrium with larger molecules, which are taken to land as such units with no barrier.", "method": {"slab": "The slab was cut from the crystal at rev-vdW-DF2's lattice (a = 3.497 Å), and is 6.1 Å thick, with its lowest 50% of atoms held. It's a magnet in rev-vdW-DF2, with up to 0.7 μB on an atom, and the learned potentials that proposed its structures take no spin.", "dft": "Plane-wave PAW DFT in our DFT code. Each adsorbed fragment and each step was calculated alone on a slab about 11 to 14 Å wide. Learned potentials proposed poses and paths, and rev-vdW-DF2 gave the structures and the adsorbates' harmonic vibrations. r²SCAN+rVV10, optB88-vdW and RPBE are single points on those. optB88-vdW is close kin to rev-vdW-DF2, so their agreement shows little. RPBE has no dispersion, and can leave a molecule unbound on those structures, which acts as a false barrier to its landing, so its kinetics means little for bulky precursors.", "network": "The steps were listed by rule: the loss of each ligand, the scissions of small fragments, chosen transfers of H and of ligands, and the ways to volatile products. A step outside that list may be faster. A metal complex or silane that any of our cycles doses is taken only in the pose in which it lands, even where a step makes it on the face. Some have a form that is lower by 0.2 to about 2 eV, so such a step can be far too slow.", "rates": "Harmonic transition-state theory, on the adsorbates' own modes less a saddle's lowest, with those under 50 cm⁻¹ raised to that, and ideal gases with their full entropy. There's no tunnelling, and equivalent paths count once. Diffusion and a molecule's landing in its adsorbed state are assumed to have no barrier. An atom joins or leaves a solid, with no barrier, as a bare adatom. On a flat face a lone one usually lies well above the solid, so the last ligand may leave more easily at a real step or island. A metal atom can also do so with one of the face's O, as at a kink, and in a further run with one halogen. Either can give etching, which may or may not be real. Where DFT's layers of a compound film's own elements, or of Al or Zn, gather into islands, atoms also pass straight between those and the solids, which can speed etching as well as growth, though a step's values are a lone adatom's. Other atoms first have to leave theirs.", "simulation": "Our own mean-field rate equations, with 15 sites a nm² and nothing fitted to measurements, ran from the clean face for up to 100 cycles. Residues can go on building up for thousands, so even a growth that isn't marked as still changing may later fall, or stop. By-products never return, one with a metal, Si or B but no C or H leaves no faster than its vapour pressure in that functional allows (where it isn't also a reactant, and the calculated solids and 100 Pa of O2 can make it up; RPBE's is often many powers of ten above the others', and can give false etching), and the face keeps its structure. In a cycle, residues stay on top and block the face, and a solid that their chemical potentials favour is only noted. The precursor was also run by itself, on the steps that all its cycles on this face share, and once more with its metal's carbides, nitrides, oxides and phosphides free to grow and one atomic layer of the film within reach. Any carbon of its own can also become graphite, with no barrier, in a third such run, and in no other. In those three its own O, and its N except on a nitride, are crowded as its other fragments are. No other solid has a surface of its own, so the model can miss the growth of an oxide that ends a real window. The cycles ended sooner only where they repeated exactly, or were very slow to integrate. Any others are marked as still changing if their deposit varied by over 5% plus 0.005 atoms a nm² in the last 30, unless they swing. A swing's mean can depend on the time steps. Si or B that nothing takes up stays adsorbed, so its dose limits itself by assumption. Bare foreign adatoms that are under 1e-20 a site name no solid, unless the face also holds islands of them, or bare carbon chains.", "crowding": "A fragment's binding weakens as in DFT's layers of it, or of one with the same two or more atoms other than H, and steeply beyond the densest, which a small cell can make too sharp for a large ligand. Any other, and NH3, is raised by the layer's spreading pressure times its van der Waals footprint, and if it's volatile by at most its binding. Any attraction in DFT's layers is left out, unless single atoms gather into islands. A gas with a calculated vapour pressure counts as volatile above 1e-4 Pa, a sharp switch that can itself start or stop the growth. Only this cycle's own layers lend their curves, so another cycle on this face may crowd the same fragment differently. A molecule that may lie on top of the layer takes almost no room, so one that evaporates slowly can pile up past a layer. A metal complex's saddle is raised as its reactants are, and any other by the mean of its two sides. There are no hydrogen bonds between unlike species, so NH3 and H2O are hindered too much. In 5678 of our rev-vdW-DF2 calculations of a fragment or a saddle in a layer of another, made after this rule was chosen, the mean rise was 0.52 eV, and 0.80 eV by this rule, whose mean error was 0.50 eV (77% of the rises' mean size). 40% of those layers were of O, CO, Cl or F, and 75% on pure metals. A full layer can jam, since a step's products need their whole size in it, which can give a false lack of growth. Growth can be very sensitive to those sizes: making one residue 7% smaller cut one cycle's a hundredfold, and giving fragments that differ only in H their own sizes, in place of one, moved some onsets by over 200 K, in several functionals alike. The model also assumes that H crowds only H, that bare metal atoms crowd only each other, that a co-reactant's own O, N, halogen, Si, B, Al or Zn species crowd only each other (but for O beside a halide or oxide precursor), and that all the rest crowd each other. In DFT's layers those groups do crowd each other. The assumption stands in for a real layer's defects and for reactions on top of it, so the groups' amounts can add up to more than a real face holds. One further run has a single group."}, "checks_against_measurements": ["This model missed our pass mark against published processes (70% of each outcome right, and temperatures within 50 K, better than guessing their median and 75% in order). So did an earlier version, whose cases guided its changes. It ran at its own doses, on flat faces, and is fitted to no case, but wasn't built blind to any. Growth counted, self-limited or not, at any temperature that the paper tried, unless one foreign solid stayed favoured. The figures are rev-vdW-DF2's. Its new cases are too few for a pass. Of 6 processes that grew the metal, it grew it in 3, but all of those are just old cases with one more dose. In 6 that grew an oxide or a nitride, it grew no metal, but nothing else either. For 7 precursors, its temperatures of decomposition were a mean 219 K from the published ones (42% of the absolute temperature; +162 K with its sign), or 120 K (23%; +40 K) if their carbon can become graphite, against 85 K for guessing their median. Many of the published ones are only upper bounds, and one is disputed. On the old cases, which are no test of the changes, it grew the metal in 19 of the 24 that did (RPBE in 4, and rev-vdW-DF2 in 2 if every adsorbate crowds every other), and wrongly in 3 of the 11 that didn't. It was off by 78 K (16%; +58 K) in 18 lowest reported temperatures of growth, against 47 K for guessing, and by 267 K (50%; +255 K) in 8 of decomposition, or 126 K (24%; +37 K) with graphite, against 86 K. Temperatures outside 50 to 650 °C count as those ends, and without graphite 9 of the 15 precursors didn't decompose below 650 °C. Most of the processes that grew the metal burn the ligands of Ru, Rh or Ir, and none confirms the model's growth from a chloride, or of a silicide or an aluminide.", "The model also missed our pass mark on published processes for Co, Cu, Ni, Pt, W and four nitrides, with no silicide or aluminide among them. They were listed beforehand, but the model was then changed after runs on closely related cycles, and a few weren't calculated. In rev-vdW-DF2 it grew the metal in 13 of 15 that did (7 if every adsorbate crowds every other, and 4 in RPBE), though two of those were only a Cu precursor's own decomposition. The count stayed at 13 until more of nitrogen's steps were added, which made it 14, but that came after these results had been seen, so the gain is no test. It grew the metal in just 2 of 12 more that had been set aside as poorer tests. It grew a conducting nitride in 2 of 10 that did, and only from 450 °C. Of 28 that gave an oxide, another nitride or nothing, it wrongly grew the conductor in 11 (4 with that crowding), and nothing in 14. With O₂ or O₃ as the only co-reactant, all 12 processes of Co, Cu, Ni and W really gave oxides, but it gave the metal in 7. It was off by a mean 122 K (23% of the absolute temperature; +89 K with its sign) in 11 lowest reported temperatures of growth, most of all on the nitrides, against 79 K for guessing their median. In 11 temperatures of decomposition, many only bounds and none on Cu or Ni, it was off by 264 K (51%; +264 K), or 135 K (26%; +84 K) with graphite, against 66 K. Those figures count as 650 °C the 2 that didn't grow below that, and the 7 that didn't decompose (1 with graphite).", "Against the tabulated enthalpies of 26 whole reactions of 12 precursors (halides, carbonyls and RuO₄), for each molecule of precursor, the mean absolute error was 1.57 eV (47% of the mean size) in rev-vdW-DF2, 1.59 (47%) in r²SCAN+rVV10, 1.94 (57%) in optB88-vdW and 1.76 (52%) in RPBE. Every one was too far uphill in every method, so the methods' spread doesn't show this error. VASP repeated three of them in all but RPBE, and was a further 0.05 to 0.36 eV uphill (2% to 13% of the error). In rev-vdW-DF2, 93 differences between them of over 0.3 eV (5.1 on average) were 15% off, and 95% had the right sign. So rev-vdW-DF2 missed our pass mark (0.5 eV and 15%). For 3 that burn two precursors' ligands, the mean absolute error was 5.53 eV (8.9% of the mean size) in rev-vdW-DF2, 4.46 (7.1%) in r²SCAN+rVV10, 5.67 (9.1%) in optB88-vdW and 4.88 (7.8%) in RPBE. So rev-vdW-DF2 missed our pass mark (the same).", "Against 15 barriers of small molecules on Ru, Rh, Ir and NiAl, derived from measurements (three are those of functionals that match molecular beams, one of them RPBE), the mean absolute error was 0.41 eV (46% of the mean size) in rev-vdW-DF2, 0.50 (55%) in r²SCAN+rVV10, 0.35 (39%) in optB88-vdW and 0.16 (18%) in RPBE. On average rev-vdW-DF2 put the 7 from the gas 0.56 eV (77%) too low, the 5 splittings on the surface 0.29 eV (31%) too low and the 3 recombinations 0.28 eV (22%) too high. In rev-vdW-DF2, 29 differences between them of over 0.2 eV (0.87 on average) were 58% off, and 86% had the right sign. So rev-vdW-DF2 missed our pass mark (0.2 eV and 25%, with differences under 50% off and 85% right in sign). RPBE met it. Trends between faces are barely tested. No measured case had a halogen, a precursor or a large ligand, or was on Mo or a silicide.", "Against 9 binding energies of H, O and small molecules on Ru, Rh and Ir, derived from measurements, the mean absolute error was 0.33 eV (29% of the mean size) in rev-vdW-DF2, 0.49 (43%) in r²SCAN+rVV10, 0.33 (29%) in optB88-vdW and 0.29 (25%) in RPBE. In rev-vdW-DF2, all of them were too strong. RPBE's error is mostly that of NH₃ and two alkanes, which it binds too weakly or not at all. In rev-vdW-DF2, 7 differences between them of over 0.2 eV (0.61 on average) were 25% off, and 100% had the right sign. So rev-vdW-DF2 missed our pass mark (0.2 eV and 25%, with differences under 50% off and 85% right in sign). Trends between faces are barely tested. No measured case had a halogen, a precursor or a large ligand, or was on Mo or a compound."], "this_network": {"fragments": 25, "steps": {"with a saddle": 19, "with no saddle on their lowest proposed path": 1, "with an estimated top": 5, "dropped, since a fragment of theirs falls apart by itself": 7, "left out for want of a value": 2}, "layers": 6, "left_out": ["NiCl2* + SiH3* → NiCl* + SiH3Cl*", "SiCl* + H* → HCl* + Si*"]}, "how_steps_are_given": "Each functional's list is the reaction energy and the barrier (electronic, in eV), and log10 of the rate constant per second at 200, 300 and 400 °C. All are for the bare face, and count from reactants that lie apart, so crowding changes them. A rate is the constant times each reactant's coverage, and a landing's is for one site at its dose's pressure. The bonds and the prefactor are rev-vdW-DF2's, and the prefactor goes with the electronic barrier at 300 °C. The lists of fastest steps rank only scissions, chosen transfers and desorption, and not additions or most other reverse steps, which may be faster.", "cycle": {"simulation": "rev-vdW-DF2's at 300 °C", "outcome": "self-limited growth", "its last cycle's balance for each Ni atom, to two figures, without traces but with side reactions, which an endless supply of gas can make huge": "0.06 [NiCl2]2(g) + 0.88 NiCl2(g) + 0.34 Si2H6(g) → Ni(s) + 0.31 SiCl4(g) + 0.057 SiH2Cl2(g) + 0.32 SiCl2(g) + 0.97 H2(g)", "route": "One closed route along that cycle's net flows, for one unit of Ni. Others run beside it, so its net reaction needn't be the balance.", "net": {"reaction": "NiCl2(g) + 1/4 Si2H6(g) → Ni(s) + 1/2 SiCl4(g) + 3/4 H2(g)", "electronic energy, and free energy at 200, 300 and 400 °C with each gas at 1 bar, in eV": {"rev-vdW-DF2": [-3.03, -2.75, -2.69, -2.62], "r²SCAN+rVV10": [-2.77, -2.48, -2.42, -2.36], "optB88-vdW": [-2.93, -2.64, -2.58, -2.52], "RPBE": [-2.36, -2.08, -2.02, -1.96]}, "agreement": "The functionals agree on the sign at 300 °C, where they differ by up to 0.67 eV, or 28% of its mean size.", "by_other_methods": {"about": "Enthalpy at 298 K, partly from measurement. The gases and the solid's free atoms are in each method, in Gaussians, with rev-vdW-DF2's vibrations. The atoms condense by their elements' measured enthalpies of sublimation (CRC Handbook, 2000), and a compound forms from its elements in rev-vdW-DF2. It has no spin–orbit coupling, whose lowering of a heavy atom would put deposition further downhill. No rate or simulation uses it. Against the tabulated enthalpies of 12 reductions of gaseous halides and oxides by H₂, the mean absolute error was 0.46 eV (20% of the mean size) in ωB97M-V, 0.55 (23%) in ωB97M(2) and 0.35 (15%) in CCSD(T). So ωB97M-V missed our pass mark (0.5 eV and 15%). On the 26 reactions by which the slabs' methods were checked, the mean absolute error was 0.72 eV (21% of the mean size) in ωB97M-V, 0.85 (25%) in ωB97M(2) and 0.32 (9.4%) in CCSD(T). On the 3 that burn ligands, the mean absolute error was 1.68 eV (2.7% of the mean size) in ωB97M-V, 1.68 (2.7%) in ωB97M(2) and 0.32 (2.1%) in CCSD(T) (on the 1 that gave a value). No scored case had Rh or Ir. The double hybrid ωB97M(2) can break down on Ni and Co complexes: it gives 4.0 eV for Ni(CO)4 → Ni + 4 CO, over twice CCSD(T)'s 1.9. No scored case had Co.", "enthalpy_at_25_°C_eV": {"CCSD(T)": -2.8, "ωB97M-V": -2.9, "ωB97M(2)": -2.66}}}, "doses": [{"dose": "NiCl2", "sum": "NiCl2(g) + 1/2 Si* → Ni(s) + 1/2 SiCl4(g)", "steps": [{"step": "NiCl2(g) → NiCl2*", "rev-vdW-DF2": [-3.18, 0.0, 3.4], "r²SCAN+rVV10": [0.0], "optB88-vdW": [-3.14, 0.0, 3.5], "RPBE": [-1.83, 0.0, 3.9]}, {"step": "NiCl2* → NiCl* + Cl*", "times": "1/2", "rev-vdW-DF2": [0.14, 0.32, 9.3, 9.8, 10.3], "r²SCAN+rVV10": [0.07, 0.27, 9.8, 10.3, 10.6], "optB88-vdW": [0.14, 0.32, 9.3, 9.9, 10.3], "RPBE": [0.12, 0.31, 9.4, 10.0, 10.4], "bonds_at_the_saddle": "Ni–Cl 2.81 Å", "log10_prefactor": 12.7}, {"step": "NiCl2* + Si* → NiCl* + SiCl*", "times": "1/2", "note": "Its top is the highest of several saddles.", "rev-vdW-DF2": [0.13, 0.16, 11.0, 11.3, 11.5], "r²SCAN+rVV10": [0.22, 0.22, 10.4, 10.8, 11.1], "optB88-vdW": [0.11, 0.2, 10.6, 10.9, 11.2], "RPBE": [-0.27, 0.07, 12.0, 12.1, 12.2], "bonds_at_the_saddle": "Ni–Cl 2.19 Å, Cl–Si 2.48 Å", "log10_prefactor": 12.7}, {"step": "NiCl* → Ni* + Cl*", "rev-vdW-DF2": [0.01, 0.23, 9.9, 10.4, 10.7], "r²SCAN+rVV10": [-0.02, 0.14, 10.9, 11.2, 11.4], "optB88-vdW": [0.05, 0.28, 9.5, 10.0, 10.4], "RPBE": [0.12, 0.37, 8.5, 9.1, 9.6], "bonds_at_the_saddle": "Ni–Cl 2.77 Å", "log10_prefactor": 12.4}, {"step": "SiCl* + Cl* → SiCl2*", "times": "1/2", "rev-vdW-DF2": [0.58, 0.71, 5.5, 6.8, 7.8], "r²SCAN+rVV10": [0.67, 0.82, 4.3, 5.8, 6.9], "optB88-vdW": [0.53, 0.67, 5.9, 7.1, 8.0], "RPBE": [0.43, 0.64, 6.2, 7.4, 8.2], "bonds_at_the_saddle": "Si–Cl 2.54 Å", "log10_prefactor": 13.1}, {"step": "SiCl2* + Cl* → SiCl3*", "times": "1/2", "rev-vdW-DF2": [0.64, 0.66, 5.7, 6.9, 7.8], "r²SCAN+rVV10": [0.83, 0.84, 3.7, 5.3, 6.4], "optB88-vdW": [0.6, 0.64, 5.9, 7.1, 7.9], "RPBE": [0.61, 0.67, 5.6, 6.9, 7.7], "bonds_at_the_saddle": "Si–Cl 2.41 Å", "log10_prefactor": 12.7}, {"step": "SiCl3* + Cl* → SiCl4*", "times": "1/2", "rev-vdW-DF2": [1.59, 1.94, -8.4, -4.8, -2.3], "r²SCAN+rVV10": [1.86, 2.19, -11.1, -7.0, -4.1], "optB88-vdW": [1.42, 1.83, -7.3, -1.4], "RPBE": [0.75, 1.64, -5.2, -2.2, 0.0], "bonds_at_the_saddle": "Cl–Si 2.09 Å", "log10_prefactor": 12.2}, {"step": "SiCl4* → SiCl4(g)", "times": "1/2", "rev-vdW-DF2": [0.44, 0.44, 11.6, 12.2, 12.6], "r²SCAN+rVV10": [0.57, 0.57, 10.2, 11.1, 11.6], "optB88-vdW": [0.57, 0.57, 10.2, 11.0, 11.6], "RPBE": [-0.34, 0.0, 13.0, 13.1, 13.1], "log10_prefactor": 16.1}, {"step": "Ni* → Ni(s)", "reaction_energy_eV": {"rev-vdW-DF2": -1.17, "r²SCAN+rVV10": -1.26, "optB88-vdW": -1.11, "RPBE": -1.05}}]}, {"dose": "Si2H6", "sum": "1/4 Si2H6(g) → 3/4 H2(g) + 1/2 Si*", "steps": [{"step": "Si2H6(g) → SiH2* + SiH* + 3 H*", "times": "1/4", "note": "No minimum was found for Si2H6*, whose pieces stand for it.", "rev-vdW-DF2": [-4.38, 0.0, 5.0, 5.0, 4.9], "r²SCAN+rVV10": [-4.53, 0.0, 5.0, 5.0, 4.9], "optB88-vdW": [-4.01, 0.0, 5.0, 5.0, 4.9], "RPBE": [-2.87, 0.0, 5.0, 5.0, 4.9]}, {"step": "SiH2* → SiH* + H*", "times": "1/4", "rev-vdW-DF2": [-0.33, 0.0, 13.0, 13.1, 13.1], "r²SCAN+rVV10": [-0.24, 0.04, 13.0, 13.1, 13.1], "optB88-vdW": [-0.32, 0.02, 13.0, 13.1, 13.1], "RPBE": [-0.28, 0.02, 13.0, 13.1, 13.1], "bonds_at_the_saddle": "Si–H 2.00 Å", "log10_prefactor": 13.1}, {"step": "SiH* → Si* + H*", "times": "1/2", "rev-vdW-DF2": [-0.17, 0.58, 7.3, 8.3, 9.0], "r²SCAN+rVV10": [-0.13, 0.59, 7.2, 8.2, 9.0], "optB88-vdW": [-0.14, 0.59, 7.2, 8.3, 9.0], "RPBE": [-0.06, 0.62, 6.9, 8.0, 8.7], "bonds_at_the_saddle": "Si–H 1.54 Å", "log10_prefactor": 13.4}, {"step": "2 H* → H2*, with no saddle by assumption", "times": "3/4", "note": "Many starts of H2* fell apart as they relaxed on the learned potential PET-MAD, so the simulation lets it split and rejoin with no saddle, beside any path that has one. DFT didn't test that.", "reaction_energy_eV": {"rev-vdW-DF2": 0.82, "r²SCAN+rVV10": 0.85, "optB88-vdW": 0.79, "RPBE": 0.76}}, {"step": "H2* → H2(g)", "times": "3/4", "rev-vdW-DF2": [0.26, 0.26, 11.8, 12.2, 12.4], "r²SCAN+rVV10": [0.35, 0.35, 10.9, 11.4, 11.7], "optB88-vdW": [0.2, 0.2, 12.5, 12.7, 12.9], "RPBE": [0.0, 0.0, 13.0, 13.1, 13.1], "log10_prefactor": 14.4}]}]}, "competing_reactions": {"fastest_steps_of_each_reactant_and_ligand": {"NiCl2*": [{"step": "NiCl2* + Si* → NiCl* + SiCl*", "values": "as above"}, {"step": "NiCl2* → NiCl* + Cl*", "values": "as above"}, {"step": "NiCl2* + H* → NiCl* + HCl*", "note": "Its top is the highest of several saddles.", "rev-vdW-DF2": [1.83, 1.87, -5.4, -1.8, 0.7], "r²SCAN+rVV10": [2.04, 2.1, -7.9, -3.9, -1.1], "optB88-vdW": [1.77, 1.78, -4.5, -1.0, 1.4], "RPBE": [1.53, 1.53, -1.3, 1.8, 3.9], "bonds_at_the_saddle": "Ni–Cl 3.53 Å, Cl–H 1.30 Å", "log10_prefactor": 14.6}, {"step": "NiCl2* → NiCl2(g)", "rev-vdW-DF2": [3.18, 3.18, -16.5, -10.7, -6.7], "r²SCAN+rVV10": [-17.1, -11.3, -7.2], "optB88-vdW": [3.14, 3.14, -16.1, -10.4, -6.4], "RPBE": [1.83, 1.83, -2.2, 1.1, 3.3], "log10_prefactor": 17.2}]}, "the_precursor_alone": {"about": "One dose and purge of the precursor on the clean face at 400 °C, in rev-vdW-DF2's simulation.", "gases_given_off_less_taken_up_per_nm2": {"NiCl2(g)": -6.2, "Cl2(g)": 2.3, "[NiCl2]2(g)": -0.019}, "left_on_each_nm2": {"Cl*": 7.7}, "doubt": "For its gases to leave at 400 °C, the model's crowding has to weaken their binding: Cl2's by at least 2.2 eV. On a real face they may stay, or react in another way.", "one_of_its_routes": "NiCl2(g) → Ni(s) + 2 Cl*", "steps": [{"step": "NiCl2(g) → NiCl2*", "values": "as above"}, {"step": "NiCl2* → NiCl* + Cl*", "values": "as above"}, {"step": "NiCl* → Ni* + Cl*", "values": "as above"}, {"step": "Ni* → Ni(s)", "values": "as above"}]}, "by_thermodynamics": {"about": "Each reactant's most favourable overall reaction by itself or with the film, whatever its rate, among the calculated solids and this network's gases, by rev-vdW-DF2's free energy at 300 °C.", "NiCl2": {"reaction": "NiCl2(g) → NiCl2(s)", "electronic energy, and free energy at 200, 300 and 400 °C with each gas at 1 bar, in eV": {"rev-vdW-DF2": [-2.03, -1.04, -0.84, -0.64], "r²SCAN+rVV10": [-2.61, -1.61, -1.41, -1.22], "optB88-vdW": [-2.18, -1.18, -0.99, -0.79], "RPBE": [-0.91, 0.09, 0.29, 0.48]}, "agreement": "The functionals disagree on the sign at 300 °C, where they differ by up to 1.70 eV, or 193% of its mean size."}, "Si2H6": {"reaction": "6 Ni(s) + Si2H6(g) → 2 Ni3Si(s) + 3 H2(g)", "electronic energy, and free energy at 200, 300 and 400 °C with each gas at 1 bar, in eV": {"rev-vdW-DF2": [-4.14, -5.17, -5.36, -5.56], "r²SCAN+rVV10": [-4.04, -5.07, -5.26, -5.46], "optB88-vdW": [-3.61, -4.63, -4.82, -5.02], "RPBE": [-3.56, -4.58, -4.77, -4.97]}, "agreement": "The functionals agree on the sign at 300 °C, where they differ by up to 0.59 eV, or 12% of its mean size."}}, "decomposition_in_the_gas": {"method": "Single points in Gaussian bases in our DFT code, on PBE0-D3(BJ) structures, for the single steps that a search with the learned potential OrbMol-v2 found likeliest. Saddles have transition-state theory's rates, and bonds that break without one a ceiling, from rejoining at every collision. The rates are for 10 Pa of the vapour in 100 Pa of N2, and are forward ones alone, so less is lost where the products rejoin. Surfaces, chains and routes of several steps aren't counted, and can be far faster. Against 5 measured rates of silanes' and aluminium alkyls' eliminations at high pressure, the rates were off by a mean factor of 18.1 in ωB97M-V, 19.8 in PBE0-D3(BJ) and 86.0 in r²SCAN-D4. As free-energy barriers, in ωB97M-V, 8 differences between them of over 0.2 eV (0.68 on average) were 29% off, and 100% had the right sign. So ωB97M-V missed our pass mark (tenfold, with differences under 50% off and 85% right in sign). No transition metal's rate was checked, nor the slowing at low pressure. These rates aren't in the simulation.", "NiCl2": {"fastest_at_400_°C": "NiCl2 → NiCl + Cl", "doubts": ["These are the rates of the route through single NiCl2 alone, and neither the vapour's rate nor a ceiling on it: at 300 °C it's mostly oligomers, which may decompose far faster by themselves."], "log10 of the calculated channels' forward rate per second at 200, 300 and 400 °C": {"ωB97M-V": [-29.8, -21.9, -16.8], "PBE0-D3(BJ)": [-31.4, -23.2, -17.9], "r²SCAN-D4": [-35.1, -26.2, -20.6], "ωB97M(2)": [-28.6, -20.9, -16.0], "CCSD(T)": [-32.5, -24.1, -18.7]}, "notes_on_the_results": {"doubts": ["The splitting of Ni2Cl4 isn't counted as decomposition. In ωB97M-V, under 0.1% of the formula units in 10 Pa are single NiCl2 at 100 °C, and 96.7% at 400 °C. The total lacks their reactions with each other, and the oligomers' own channels."]}}, "Si2H6": {"fastest_at_400_°C": "Si2H6 → SiH4 + SiH2", "doubts": ["Some of these results are doubtful; see the notes after them."], "log10 of the calculated channels' forward rate per second at 200, 300 and 400 °C": {"ωB97M-V": [-7.6, -1.2], "PBE0-D3(BJ)": [-9.8, -5.4, -2.5], "r²SCAN-D4": [-9.9, -5.5, -2.6], "ωB97M(2)": [-8.0, -4.1, -1.5], "CCSD(T)": [-8.0, -4.1, -1.5]}, "notes_on_the_results": {"doubts": ["This molecule is one of the check's. At 327 °C and high pressure, ωB97M-V's rate for single molecules is 25 times too fast."]}}}}, "simulated_growth": {"about": "Simulated every 25 °C. Growth is the metal's atoms a nm² in the last cycle, and counts from 0.15. It's unlimited, as in chemical vapour deposition, if it's over 30 or if a dose of the precursor by itself still deposits over a quarter as much after 200 to 1,900 s of it, on the shared steps, which lack any traps or routes that this cycle's add. That deposit may then still be changing, by tenfold or more. What one reactant deposits otherwise is named at about that share, and etching is a net loss of the metal. Such rates assume an endless supply of gas. Self-limited growth needn't be saturated, since the cycle may clear the residues that stop a reactant by itself. A window is where growth is self-limited, the metal's share of the deposit is within 9 at.% of the film's, the precursor doesn't go on depositing with its residues, and no foreign solid is named. One is named only if it's favoured at the end of every dose (in unlimited growth, of the precursor's), among the elements and the incomplete set of compounds, nearly all binary, that were calculated. The face also has to hold over one atom a nm² of each of its foreign elements, even if only in whole ligands, so a solid may be favoured within a window too. Of several, the one that gains most for each of its atoms is named, though another may be more stable. All four functionals put every checked deposition from a halide, a carbonyl or RuO4 too far uphill, by about half of its enthalpy's mean size, so a lack of growth, or etching, may be false even where they agree.", "doubt": "For this halide the functionals may err downhill. rev-vdW-DF2's enthalpy of NiCl2(g) → Ni(s) + Cl2(g) at 25 °C is 0.29 eV, 63% under CCSD(T)'s 0.78 (which uses the metal's measured sublimation), and optB88-vdW's is near it. So their growth, above all by the precursor alone, may be false or begin too cold. In rev-vdW-DF2 NiCl2's dose is over 10,000 times its vapour pressure at 50 to 275 °C, so it would probably just condense there. The model doesn't let it, so any growth there may be false. Whether rev-vdW-DF2 has a window rests on which adsorbates are assumed to crowd each other.", "rev-vdW-DF2": {"°C": [100, 150, 200, 250, 300, 350, 400], "Ni in a cycle": [11, 20, 23, 23, 24, 24, 27], "Ni from the precursor alone": [0.02, 0, 0, 0, 0.053, 0.41, 2.3]}, "r²SCAN+rVV10": {"outcomes": {"50 to 200 °C": "self-limited growth, with solid Ni2Si favoured", "225 to 650 °C": "self-limited growth"}, "°C": [100, 150, 200, 250, 300, 350, 400], "Ni in a cycle": [9.9, 11, 19, 24, 24, 25, 26], "Ni from the precursor alone": [0.013, 0, 0, 0, 0, 0, 0]}, "optB88-vdW": {"outcomes": {"50 °C": "self-limited growth, with solid NiSi favoured", "75 to 100 °C": "self-limited growth, with solid Ni2Si favoured", "125 to 150 °C": "self-limited growth, with solid Ni31Si12 favoured", "175 to 525 °C": "self-limited growth", "550 to 650 °C": "unlimited growth"}, "°C": [100, 150, 200, 250, 300, 350, 400], "Ni in a cycle": [11, 21, 22, 23, 24, 24, 25], "Ni from the precursor alone": [0.017, 0, 0, 0, 0.028, 0.22, 1.1]}, "RPBE": {"outcomes": {"50 to 75 °C": "self-limited growth, with solid Ni2Si favoured", "100 to 125 °C": "self-limited growth, with solid Ni31Si12 favoured", "150 °C": "self-limited growth, with solid Ni3Si favoured", "175 °C": "self-limited growth, with solid Ni31Si12 favoured", "200 °C": "self-limited growth, with solid Ni3Si favoured", "225 to 650 °C": "self-limited growth"}, "°C": [100, 150, 200, 250, 300, 350, 400], "Ni in a cycle": [15, 16, 17, 16, 17, 17, 16], "Ni from the precursor alone": [0, 0, 0, 0, 0, 0, 0]}, "rev-vdW-DF2, if every adsorbate crowds every other": {"50 to 425 °C": "no growth of Ni, with solid Ni2Si favoured", "450 to 650 °C": "unlimited growth"}, "rev-vdW-DF2, if a metal atom can join or leave the film with one halogen, as at a kink": {"50 °C": "self-limited growth, with solid Ni2Si favoured", "75 °C": "self-limited growth, with solid Ni3Si favoured", "100 °C": "self-limited growth, with solid Ni2Si favoured", "125 to 375 °C": "self-limited growth", "400 to 650 °C": "unlimited growth"}}, "one_simulated_cycle": {"about": "Cycle 3 of rev-vdW-DF2's simulation at 300 °C, on each nm². Only the largest amounts are given.", "doses": [{"dose": "NiCl2", "gases_given_off_less_taken_up": {"NiCl2(g)": -21, "SiCl4(g)": 7.4, "SiCl2(g)": 6.3, "[NiCl2]2(g)": -1.4, "Cl2(g)": 0.0058}, "left_after_its_purge": {"Cl*": 8.2, "SiCl3*": 0.63}}, {"dose": "Si2H6", "gases_given_off_less_taken_up": {"H2(g)": 23, "Si2H6(g)": -8.2, "SiH2Cl2(g)": 1.4, "SiCl2(g)": 1.2, "SiHCl3(g)": 0.088}, "left_after_its_purge": {"Si*": 14, "Cl*": 4.7}}]}, "simulated_window_up_to_400_°C": {"rev-vdW-DF2": "175 to 400 °C", "r²SCAN+rVV10": "225 to 400 °C", "optB88-vdW": "175 to 400 °C", "RPBE": "225 to 400 °C", "agreement": "All have one, and share 225 to 400 °C.", "rev-vdW-DF2, if every adsorbate crowds every other": "none", "rev-vdW-DF2, if the steps whose tops weren't found have no barrier": "175 to 400 °C", "rev-vdW-DF2, if a metal atom can join or leave the film with one halogen, as at a kink": "125 to 375 °C", "caveat": "Within rev-vdW-DF2's window, a long dose of the precursor by itself favours solid NiCl2. So it would condense at this pressure.", "solids_within_a_cycle": "At 300 °C rev-vdW-DF2 favours solid NiSi after Si2H6, by 0.80 eV an atom. The model keeps such atoms on top, for another dose to remove, so a real film may be less pure, or that solid.", "self-limited growth, without the window's other conditions": {"rev-vdW-DF2": "50 to 400 °C", "r²SCAN+rVV10": "50 to 400 °C", "optB88-vdW": "50 to 400 °C", "RPBE": "50 to 400 °C"}}}